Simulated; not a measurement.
{"formula": "Mg2ZnS3", "space_group": "Cc", "property": "point defect", "of": {"defect": "interstitial Mg"}, "method": {"name": "HSE06 supercell at one k-point, with the atoms held where r²SCAN left them after a search in PBEsol, and corrected for its size", "program": "VASP 6.6.1, with our DFT code for the band gap and the permittivities, and pydefect 0.10.1 for the correction"}, "notes": ["Charges from +2 to 0 were calculated, in a supercell of 48 atoms whose images lie 10.4 Å apart. There, at one mean-value k-point, away from Γ, VASP relaxed eight defect structures with PBEsol, and then, with r²SCAN, the best at each charge that the defect held. A relaxation stops, often at its first step in the second functional, once it is predicted to gain under 4 meV more in the first or 8 meV in the second, and that gain is counted. One that runs out of steps may have up to 50 meV left. The size correction (after Kumagai and Oba) uses a static permittivity of 7.0.", "The remaining notes are on the crystal's structure and ground state.", "The gap in r²SCAN is typically 20 to 30% too narrow, by our tests."], "caution": "Some of these results are doubtful; see the notes after them.", "structure": {"cell": {"a": 6.821, "b": 11.833, "c": 6.811, "beta": 109.32}, "sites": [["Mg", "4a", 0, 0.0836, 0], ["Mg", "4a", 0.001, 0.2529, 0.5003], ["Zn", "4a", 0.0017, 0.4187, 0.0016], ["S", "4a", 0.3662, 0.4156, 0.1202], ["S", "4a", 0.3795, 0.2439, 0.6211], ["S", "4a", 0.3816, 0.0777, 0.1346]], "relaxed_in": "r²SCAN", "starting_structure": "a calculated one from the Alexandria database"}, "values": {"host_band_gap_eV": 4.1, "stable_charges": [2, 0], "further_charges_may_be_stable": true, "transition_levels": [{"charges": "+2/0", "above_valence_band_eV": 3.0, "below_conduction_band_eV": 1.1}]}, "ground_state": {"method": "r²SCAN", "program": "our DFT code", "energy_above_hull_meV_per_atom": 31, "magnetic_order": "none"}, "notes_on_the_results": {"notes": ["VASP then ran HSE06 on three of the defect's structures and on the perfect cell, with the atoms held. Those are the states that were stable in r²SCAN or might become so, and the hybrid hasn't tested any other charge. The valence-band top is the perfect cell's highest level, moved by r²SCAN's step from its k-point to the true top, and the gap of 4.1 eV is HSE06's by our DFT code.", "As the Fermi level rises through the gap, the defect's charge goes from +2 to 0. (+2/0) lies 3.00 eV above the valence-band top and 1.10 eV below the conduction-band bottom. It takes more than one electron at once (negative U), and there the charge +1 lies 0.19 eV higher. No negative state was found to be stable in the gap.", "Counting from the valence-band top, the study from r²SCAN's energies, in the same gap, has (+2/0) at 2.92 eV.", "At a charge of +2, it has 4 S at 2.36 Å. At a charge of 0, it has 4 S at 2.43 to 2.57 Å and 1 Zn at 2.56 Å, and one Zn atom has moved 2.5 Å away from it.", "No run was made at a negative charge, since the search stops where PBEsol shows no level of the defect's own for more electrons, so such a state isn't ruled out.", "Only its likeliest places were calculated, so a lower one may have been missed. At a charge of 0 it has pushed one Zn so far that it may have taken that atom's site, and left that atom as the interstitial. The two may then cost less apart. Only the nearest neighbours are listed, so longer bonds may be left out.", "HSE06 often makes so wide a gap too narrow, by a few tenths of an eV or, in the widest, by over 2 eV, so levels may lie further from one edge or both than is given, and one just inside the true gap may be missed."], "on_the_method": {"known_error": "This sort of defect wasn't checked systematically, but donors' levels deeper than 0.1 eV were 0.3 eV from measured ones on average, and anion vacancies' 0.5 eV."}}, "run_times": {"this_property": ["Our DFT code, r²SCAN single point (12 atoms, 36 k-points): 10 s on 4 vCPUs (Intel Xeon Platinum 8488C).", "Our DFT code, HSE06 single point with band energies (12 atoms, 3×3×3 k-mesh, bands at 2 k-points): 57 s on 16 vCPUs (AMD EPYC).", "Our DFT code, r²SCAN single point with band energies (12 atoms, 80 k-points, bands at 4 k-points): 16 s on 4 vCPUs (Intel Xeon 6975P-C).", "Our DFT code, r²SCAN DFPT Γ-point phonons, permittivity and Born charges with their ground state (12 atoms, 36 k-points, further k-points of its own for the field's response): 44 s on 16 vCPUs (AMD EPYC).", "pydefect, finite-size charge corrections, 9 runs: 2 to 6 s each on 4 vCPUs, summing to 26 s.", "Its runs, timed or not, include those on the perfect crystal, and the semilocal search for the defect's structures."]}}